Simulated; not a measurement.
{"formula": "YAgAl", "space_group": "Pnma", "property": "Bader charges", "method": {"name": "r²SCAN, with Bader's analysis of the density", "program": "our DFT code", "known_error": "In our tests on over 100 crystals, our DFT code's and VASP's mean charges of an element differed by 0.01 e in the median, and by about 0.3 e at most, in perchlorates, where our DFT code's match a calculation with all the electrons."}, "notes": ["A Bader charge is not an oxidation state: in a salt it's usually smaller, and in an alloy it also counts how the atoms share the space.", "Our own script averages the atoms' charges, and gives any maximum of the density on a bond between two like atoms of a non-metal or metalloid to those atoms.", "Electrons between the atoms, as in an electride, count as an atom's unless the density has a maximum there."], "caution": "The crystal's structure or ground state is in some doubt; see the notes after the results.", "values": {"mean_charges_e": {"Y": 1.65, "Ag": -1.92, "Al": 0.27}, "mean_basin_volumes_Å3": {"Y": 16.7, "Ag": 29.7, "Al": 17.9}}, "structure": {"cell": {"a": 7.22, "b": 4.561, "c": 7.816}, "sites": [["Y", "4c", 0.0051, 0.25, 0.2094], ["Ag", "4c", 0.2955, 0.25, 0.9143], ["Al", "4c", 0.1939, 0.25, 0.5844]], "relaxed_in": "r²SCAN", "starting_structure": "a calculated one from the Alexandria database"}, "ground_state": {"method": "r²SCAN", "program": "our DFT code", "energy_above_hull_meV_per_atom": 19, "magnetic_order": "none"}, "notes_on_the_results": {"notes": ["The remaining notes are on the crystal's structure and ground state.", "The crystal lies 19 meV per atom above another structure of this formula, one built by analogy with a form of CeAgGa, in space group Imm2."]}, "run_times": {"this_property": ["Our DFT code, r²SCAN single point with Bader charges (12 atoms, 350 k-points): 19 s on 16 vCPUs (Intel Xeon)."]}}